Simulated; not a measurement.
{"formula": "CuInZrTeSe2", "space_group": "Cmcm", "property": "Bader charges", "method": {"name": "r²SCAN+rVV10, with Bader's analysis of the density", "program": "our DFT code", "known_error": "In our tests on over 100 crystals, our DFT code's and VASP's mean charges of an element differed by 0.01 e in the median, and by about 0.3 e at most, in perchlorates, where our DFT code's match a calculation with all the electrons."}, "notes": ["A Bader charge is not an oxidation state: in a salt it's usually smaller, and in an alloy it also counts how the atoms share the space.", "Our own script averages the atoms' charges, and gives any maximum of the density on a bond between two like atoms of a non-metal or metalloid to those atoms.", "Electrons between the atoms, as in an electride, count as an atom's unless the density has a maximum there.", "The values leave out spin–orbit coupling.", "The remaining notes are on the crystal's structure and ground state.", "r²SCAN+rVV10 puts Cu's and Ag's filled d levels too high, so such a compound's gap is typically 0.6 to 1.1 eV too narrow, and can close."], "values": {"mean_charges_e": {"Cu": 0.21, "In": 0.67, "Zr": 1.91, "Te": -0.77, "Se": -1.01}, "mean_basin_volumes_Å3": {"Cu": 13.9, "In": 26.7, "Zr": 14.0, "Te": 33.3, "Se": 30.8}}, "structure": {"cell": {"a": 3.884, "b": 14.663, "c": 10.498}, "sites": [["Cu", "4c", 0, 0.4676, 0.25], ["In", "4c", 0, 0.7722, 0.25], ["Zr", "4a", 0, 0, 0], ["Te", "4c", 0, 0.0849, 0.25], ["Se", "8f", 0, 0.3765, 0.0589]], "relaxed_in": "r²SCAN+rVV10", "starting_structure": "a calculated one from the Open Quantum Materials Database"}, "ground_state": {"method": "r²SCAN+rVV10", "program": "our DFT code", "energy_above_hull_meV_per_atom": 109, "magnetic_order": "none"}, "notes_on_the_results": {"notes": ["The remaining notes are on the crystal's structure and ground state.", "Spin–orbit coupling takes the ground state's density of states at the Fermi level from 0.03 to 0.05 per eV per atom."]}, "run_times": {"this_property": ["Our DFT code, r²SCAN+rVV10 single point with Bader charges (12 atoms, 320 k-points): 22 s on 16 vCPUs (AMD EPYC)."]}}